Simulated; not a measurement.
{"material": "amorphous In₂Ti₂O₇ on GaN", "family": "amorphous insulators on GaN and silicon carbide", "design": {"channel": "GaN", "host": "Ti", "guest": "In", "share": 0.5, "nitrogen": 0}, "what": "one periodic stack of amorphous In₂Ti₂O₇ and GaN(0001), with two interfaces", "formula": "Ga120In20Ti20H18N120O79", "method": "Quenched from the melt with the learned potential PET-MAD, and partly relaxed in r²SCAN with the channel's inner planes held. The barriers use this stack's line-up, HSE06 edges for the channel, and dielectric-dependent PBE0 edges for the vibrating glass. The channel is two mirrored halves, whose backs are capped with hydrogen and face each other across a gap.", "check_against_measurements": {"summary": "Barriers for holes were compared with 18 photoemission values from three groups, mostly of simple oxides on GaN. A change of insulator within one group's values was 0.63 eV off, against 1.03 eV for predicting no change, but among the metal oxides alone it was hardly better than predicting no change. Barriers for electrons failed the same check (1.6 eV off, no better than no change), and oxynitrides, the interface's own dipole and the other properties are unchecked.", "properties": {"barrier for holes": {"bar": "missed, with an error in a change of 0.63 eV, where 0.5 was allowed and predicting no change gives 1.03", "least_change_taken_as_resolved": "0.65 eV"}}, "failed": {"barrier for electrons": "an error in a change of 1.63 eV, against a bar of 0.50 and 1.60 for predicting no change"}}, "known_limit": "Against 12 measured cases on GaN and SiC, ten of this method's conduction edges were within about 0.8 eV, as often high as low. MgO's was about 3 eV too low, and that of an oxide of Al and Ti 1.5 eV too high. So a change in the barrier for electrons between insulators was no better than predicting none.", "caveats": ["By our own rule, a cell is partly crystallised if its cations' strongest Bragg peak is over half a perfect crystal's. Glassy ones have 0.15 to 0.4 of it, and some lie between.", "The hybrid's gaps of these glasses can miss those of real films by about 2 eV either way. Silica's is 9.9 eV against a measured 8.9 (Afanas'ev and Stesmans, 2000), and MgO's barriers on GaN are 2.3 eV for holes and 0.1 for electrons, against a measured 1.2 and 2.8 (Supardan and colleagues, 2019)."], "against_photoemission": "This very pair wasn't compared. In the check's TiO₂ on GaN, the insulator's conduction edge over the channel's valence edge is 0.53 eV above one group's measured value, and the barrier for holes is 0.34 eV above one group's measured value. This design may miss by another amount.", "quench_ps": 13.8, "partly_crystallised": false, "strongest_bragg_peak_of_the_cations": 0.382, "barriers_ev": {"electrons": 0.242, "holes": 1.004}, "r2scan_gap_at_one_k_point_ev": 1.999, "largest_force_left_ev_angstrom": 0.057, "structure_from_learned_potential": {"lattice_angstrom": [[9.567, 5.524, 0.0], [-9.567, 5.524, 0.0], [0.0, 0.0, 45.089]], "sites_fractional": [["Ga", 0.9997, 0.502, 0.6217], ["Ga", 0.1667, 0.8346, 0.6221], ["Ga", 0.9987, 0.0005, 0.6226], ["Ga", 0.1671, 0.3381, 0.6217], ["Ga", 0.3323, 0.668, 0.6215], ["Ga", 0.3337, 0.1686, 0.6209], ["Ga", 0.4974, 0.5037, 0.6213], ["Ga", 0.6658, 0.8374, 0.622], ["Ga", 0.4994, 0.9989, 0.621], ["Ga", 0.6675, 0.3364, 0.6215], ["Ga", 0.8351, 0.6704, 0.6227], ["Ga", 0.837, 0.1724, 0.6215], ["N", 0.1656, 0.6677, 0.6077], ["N", 0.3328, 0.0001, 0.6074], ["N", 0.166, 0.1691, 0.6087], ["N", 0.3322, 0.5026, 0.6066], ["N", 0.499, 0.8337, 0.6074], ["N", 0.5011, 0.3382, 0.6077], ["N", 0.668, 0.6705, 0.6085], ["N", 0.8331, 0.0028, 0.6079], ["N", 0.6673, 0.1683, 0.6079], ["N", 0.8332, 0.5028, 0.6081], ["N", 0.0006, 0.8353, 0.6079], ["N", 0.0014, 0.3377, 0.6069], ["Ga", 0.1665, 0.6667, 0.5647], ["Ga", 0.333, 0.9994, 0.5645], ["Ga", 0.1662, 0.1669, 0.565], ["Ga", 0.3331, 0.5004, 0.5642], ["Ga", 0.4999, 0.8331, 0.5644], ["Ga", 0.5004, 0.3343, 0.5646], ["Ga", 0.6672, 0.6673, 0.565], ["Ga", 0.8334, 0.0003, 0.5649], ["Ga", 0.667, 0.1668, 0.5647], ["Ga", 0.8336, 0.5006, 0.5648], ["Ga", 0.0001, 0.8335, 0.5649], ["Ga", 0.0004, 0.3341, 0.5643], ["N", 0.0, 0.5, 0.5505], ["N", 0.1667, 0.8333, 0.5505], ["N", 0.0, 0.0, 0.5505], ["N", 0.1667, 0.3333, 0.5505], ["N", 0.3333, 0.6667, 0.5505], ["N", 0.3333, 0.1667, 0.5505], ["N", 0.5, 0.5, 0.5505], ["N", 0.6667, 0.8333, 0.5505], ["N", 0.5, 0.0, 0.5505], ["N", 0.6667, 0.3333, 0.5505], ["N", 0.8333, 0.6667, 0.5505], ["N", 0.8333, 0.1667, 0.5505], ["Ga", 0.0, 0.5, 0.5071], ["Ga", 0.1667, 0.8333, 0.5071], ["Ga", 0.0, 0.0, 0.5071], ["Ga", 0.1667, 0.3333, 0.5071], ["Ga", 0.3333, 0.6667, 0.5071], ["Ga", 0.3333, 0.1667, 0.5071], ["Ga", 0.5, 0.5, 0.5071], ["Ga", 0.6667, 0.8333, 0.5071], ["Ga", 0.5, 0.0, 0.5071], ["Ga", 0.6667, 0.3333, 0.5071], ["Ga", 0.8333, 0.6667, 0.5071], ["Ga", 0.8333, 0.1667, 0.5071], ["N", 0.1667, 0.6667, 0.4929], ["N", 0.3333, 1.0, 0.4929], ["N", 0.1667, 0.1667, 0.4929], ["N", 0.3333, 0.5, 0.4929], ["N", 0.5, 0.8333, 0.4929], ["N", 0.5, 0.3333, 0.4929], ["N", 0.6667, 0.6667, 0.4929], ["N", 0.8333, 1.0, 0.4929], ["N", 0.6667, 0.1667, 0.4929], ["N", 0.8333, 0.5, 0.4929], ["N", 0.0, 0.8333, 0.4929], ["N", 1.0, 0.3333, 0.4929], ["Ga", 0.1667, 0.6667, 0.4495], ["Ga", 0.3333, 1.0, 0.4495], ["Ga", 0.1667, 0.1667, 0.4495], ["Ga", 0.3333, 0.5, 0.4495], ["Ga", 0.5, 0.8333, 0.4495], ["Ga", 0.5, 0.3333, 0.4495], ["Ga", 0.6667, 0.6667, 0.4495], ["Ga", 0.8333, 1.0, 0.4495], ["Ga", 0.6667, 0.1667, 0.4495], ["Ga", 0.8333, 0.5, 0.4495], ["Ga", 0.0, 0.8333, 0.4495], ["Ga", 1.0, 0.3333, 0.4495], ["N", 0.0, 0.5, 0.4353], ["N", 0.1667, 0.8333, 0.4353], ["N", 0.0, 0.0, 0.4353], ["N", 0.1667, 0.3333, 0.4353], ["N", 0.3333, 0.6667, 0.4353], ["N", 0.3333, 0.1667, 0.4353], ["N", 0.5, 0.5, 0.4353], ["N", 0.6667, 0.8333, 0.4353], ["N", 0.5, 0.0, 0.4353], ["N", 0.6667, 0.3333, 0.4353], ["N", 0.8333, 0.6667, 0.4353], ["N", 0.8333, 0.1667, 0.4353], ["Ga", 0.0, 0.5, 0.3919], ["Ga", 0.1667, 0.8333, 0.3919], ["Ga", 0.0, 0.0, 0.3919], ["Ga", 0.1667, 0.3333, 0.3919], ["Ga", 0.3333, 0.6667, 0.3919], ["Ga", 0.3333, 0.1667, 0.3919], ["Ga", 0.5, 0.5, 0.3919], ["Ga", 0.6667, 0.8333, 0.3919], ["Ga", 0.5, 0.0, 0.3919], ["Ga", 0.6667, 0.3333, 0.3919], ["Ga", 0.8333, 0.6667, 0.3919], ["Ga", 0.8333, 0.1667, 0.3919], ["N", 0.1667, 0.6667, 0.3777], ["N", 0.3333, 1.0, 0.3777], ["N", 0.1667, 0.1667, 0.3777], ["N", 0.3333, 0.5, 0.3777], ["N", 0.5, 0.8333, 0.3777], ["N", 0.5, 0.3333, 0.3777], ["N", 0.6667, 0.6667, 0.3777], ["N", 0.8333, 1.0, 0.3777], ["N", 0.6667, 0.1667, 0.3777], ["N", 0.8333, 0.5, 0.3777], ["N", 0.0, 0.8333, 0.3777], ["N", 1.0, 0.3333, 0.3777], ["H", 0.3333, 1.0, 0.355], ["H", 0.1667, 0.1667, 0.355], ["H", 0.3333, 0.5, 0.355], ["H", 0.5, 0.8333, 0.355], ["H", 0.6667, 0.6667, 0.355], ["H", 0.6667, 0.1667, 0.355], ["H", 0.8333, 0.5, 0.355], ["H", 0.0, 0.8333, 0.355], ["H", 1.0, 0.3333, 0.355], ["Ga", 0.0039, 0.5051, 0.9993], ["Ga", 0.1679, 0.8368, 0.9993], ["Ga", 0.0031, 0.0054, 0.9994], ["Ga", 0.1689, 0.3396, 0.0004], ["Ga", 0.336, 0.6714, 0.9997], ["Ga", 0.332, 0.1725, 0.0022], ["Ga", 0.5023, 0.503, 0.0008], ["Ga", 0.6685, 0.8383, 0.9995], ["Ga", 0.4998, 0.0004, 0.9999], ["Ga", 0.6646, 0.3323, 0.0013], ["Ga", 0.8309, 0.6613, 0.9988], ["Ga", 0.8387, 0.1738, 0.0001], ["N", 0.1694, 0.6711, 0.0138], ["N", 0.3333, 0.0034, 0.0143], ["N", 0.1642, 0.1709, 0.0149], ["N", 0.3354, 0.505, 0.0146], ["N", 0.5008, 0.8353, 0.0144], ["N", 0.5009, 0.3374, 0.0156], ["N", 0.6701, 0.6711, 0.0136], ["N", 0.8369, 0.0048, 0.0138], ["N", 0.6679, 0.1659, 0.0141], ["N", 0.8346, 0.499, 0.0141], ["N", 0.9976, 0.8341, 0.0128], ["N", 0.0036, 0.3402, 0.0148], ["Ga", 0.1672, 0.6671, 0.0571], ["Ga", 0.3333, 0.9999, 0.0574], ["Ga", 0.1658, 0.1671, 0.0578], ["Ga", 0.3336, 0.5008, 0.0575], ["Ga", 0.5001, 0.8334, 0.0574], ["Ga", 0.5003, 0.3341, 0.0582], ["Ga", 0.6676, 0.6676, 0.0571], ["Ga", 0.834, 0.0007, 0.0571], ["Ga", 0.6669, 0.1661, 0.0574], ["Ga", 0.834, 0.5001, 0.0573], ["Ga", 0.9996, 0.8334, 0.0567], ["Ga", 0.0006, 0.3344, 0.0576], ["N", 0.0, 0.5, 0.0718], ["N", 0.1667, 0.8333, 0.0718], ["N", 0.0, 0.0, 0.0718], ["N", 0.1667, 0.3333, 0.0718], ["N", 0.3333, 0.6667, 0.0718], ["N", 0.3333, 0.1667, 0.0718], ["N", 0.5, 0.5, 0.0718], ["N", 0.6667, 0.8333, 0.0718], ["N", 0.5, 0.0, 0.0718], ["N", 0.6667, 0.3333, 0.0718], ["N", 0.8333, 0.6667, 0.0718], ["N", 0.8333, 0.1667, 0.0718], ["Ga", 0.0, 0.5, 0.1152], ["Ga", 0.1667, 0.8333, 0.1152], ["Ga", 0.0, 0.0, 0.1152], ["Ga", 0.1667, 0.3333, 0.1152], ["Ga", 0.3333, 0.6667, 0.1152], ["Ga", 0.3333, 0.1667, 0.1152], ["Ga", 0.5, 0.5, 0.1152], ["Ga", 0.6667, 0.8333, 0.1152], ["Ga", 0.5, 0.0, 0.1152], ["Ga", 0.6667, 0.3333, 0.1152], ["Ga", 0.8333, 0.6667, 0.1152], ["Ga", 0.8333, 0.1667, 0.1152], ["N", 0.1667, 0.6667, 0.1294], ["N", 0.3333, 1.0, 0.1294], ["N", 0.1667, 0.1667, 0.1294], ["N", 0.3333, 0.5, 0.1294], ["N", 0.5, 0.8333, 0.1294], ["N", 0.5, 0.3333, 0.1294], ["N", 0.6667, 0.6667, 0.1294], ["N", 0.8333, 1.0, 0.1294], ["N", 0.6667, 0.1667, 0.1294], ["N", 0.8333, 0.5, 0.1294], ["N", 0.0, 0.8333, 0.1294], ["N", 1.0, 0.3333, 0.1294], ["Ga", 0.1667, 0.6667, 0.1728], ["Ga", 0.3333, 1.0, 0.1728], ["Ga", 0.1667, 0.1667, 0.1728], ["Ga", 0.3333, 0.5, 0.1728], ["Ga", 0.5, 0.8333, 0.1728], ["Ga", 0.5, 0.3333, 0.1728], ["Ga", 0.6667, 0.6667, 0.1728], ["Ga", 0.8333, 1.0, 0.1728], ["Ga", 0.6667, 0.1667, 0.1728], ["Ga", 0.8333, 0.5, 0.1728], ["Ga", 0.0, 0.8333, 0.1728], ["Ga", 1.0, 0.3333, 0.1728], ["N", 0.0, 0.5, 0.187], ["N", 0.1667, 0.8333, 0.187], ["N", 0.0, 0.0, 0.187], ["N", 0.1667, 0.3333, 0.187], ["N", 0.3333, 0.6667, 0.187], ["N", 0.3333, 0.1667, 0.187], ["N", 0.5, 0.5, 0.187], ["N", 0.6667, 0.8333, 0.187], ["N", 0.5, 0.0, 0.187], ["N", 0.6667, 0.3333, 0.187], ["N", 0.8333, 0.6667, 0.187], ["N", 0.8333, 0.1667, 0.187], ["Ga", 0.0, 0.5, 0.2304], ["Ga", 0.1667, 0.8333, 0.2304], ["Ga", 0.0, 0.0, 0.2304], ["Ga", 0.1667, 0.3333, 0.2304], ["Ga", 0.3333, 0.6667, 0.2304], ["Ga", 0.3333, 0.1667, 0.2304], ["Ga", 0.5, 0.5, 0.2304], ["Ga", 0.6667, 0.8333, 0.2304], ["Ga", 0.5, 0.0, 0.2304], ["Ga", 0.6667, 0.3333, 0.2304], ["Ga", 0.8333, 0.6667, 0.2304], ["Ga", 0.8333, 0.1667, 0.2304], ["N", 0.1667, 0.6667, 0.2446], ["N", 0.3333, 1.0, 0.2446], ["N", 0.1667, 0.1667, 0.2446], ["N", 0.3333, 0.5, 0.2446], ["N", 0.5, 0.8333, 0.2446], ["N", 0.5, 0.3333, 0.2446], ["N", 0.6667, 0.6667, 0.2446], ["N", 0.8333, 1.0, 0.2446], ["N", 0.6667, 0.1667, 0.2446], ["N", 0.8333, 0.5, 0.2446], ["N", 0.0, 0.8333, 0.2446], ["N", 1.0, 0.3333, 0.2446], ["H", 0.3333, 1.0, 0.2672], ["H", 0.1667, 0.1667, 0.2672], ["H", 0.3333, 0.5, 0.2672], ["H", 0.5, 0.8333, 0.2672], ["H", 0.6667, 0.6667, 0.2672], ["H", 0.6667, 0.1667, 0.2672], ["H", 0.8333, 0.5, 0.2672], ["H", 0.0, 0.8333, 0.2672], ["H", 1.0, 0.3333, 0.2672], ["In", 0.4423, 0.2361, 0.8714], ["O", 0.4312, 0.6078, 0.8423], ["Ti", 0.7729, 0.1897, 0.7445], ["Ti", 0.2432, 0.7848, 0.7789], ["O", 0.7114, 0.6419, 0.7619], ["O", 0.8279, 0.8505, 0.7136], ["In", 0.841, 0.0215, 0.6881], ["In", 0.7194, 0.1878, 0.8815], ["In", 0.8621, 0.6579, 0.7932], ["O", 0.9068, 0.8743, 0.7927], ["O", 0.1512, 0.8263, 0.9587], ["O", 0.5555, 0.4736, 0.8678], ["O", 0.5062, 0.0039, 0.6625], ["O", 0.6223, 0.1792, 0.7632], ["O", 0.8291, 0.6649, 0.6639], ["O", 0.0145, 0.0137, 0.957], ["Ti", 0.2904, 0.5147, 0.8781], ["O", 0.8686, 0.3579, 0.9118], ["O", 0.4921, 0.6878, 0.7079], ["O", 0.674, 0.8719, 0.9598], ["O", 0.3308, 0.6807, 0.6627], ["O", 0.3342, 0.3962, 0.715], ["O", 0.8492, 0.3247, 0.7116], ["O", 0.0885, 0.7942, 0.9013], ["O", 0.4778, 0.5297, 0.6611], ["O", 0.081, 0.3856, 0.8096], ["Ti", 0.9792, 0.2175, 0.7889], ["O", 0.3671, 0.9316, 0.7571], ["In", 0.7609, 0.452, 0.9306], ["O", 0.0174, 0.6773, 0.7095], ["O", 0.9818, 0.9829, 0.6628], ["Ti", 0.4382, 0.1153, 0.7558], ["O", 0.33, 0.7972, 0.8147], ["Ti", 0.5018, 0.4952, 0.8297], ["O", 0.3345, 0.0246, 0.8564], ["Ti", 0.0041, 0.3564, 0.9343], ["In", 0.5191, 0.8566, 0.9309], ["O", 0.3344, 0.8214, 0.7069], ["In", 0.8214, 0.4939, 0.6919], ["O", 0.6879, 0.0191, 0.9062], ["Ti", 0.2855, 0.24, 0.7946], ["O", 0.3291, 0.3924, 0.9086], ["O", 0.3607, 0.8346, 0.902], ["In", 0.763, 0.8535, 0.7592], ["O", 0.4783, 0.9882, 0.9592], ["In", 0.3868, 0.8676, 0.8573], ["O", 0.4757, 0.6565, 0.9063], ["O", 0.3443, 0.6764, 0.9576], ["O", 0.026, 0.2115, 0.7093], ["In", 0.0248, 0.8648, 0.6933], ["O", 0.0713, 0.776, 0.7812], ["O", 0.419, 0.4758, 0.7889], ["In", 0.8428, 0.0224, 0.9334], ["In", 0.4549, 0.1411, 0.9393], ["In", 0.5233, 0.475, 0.7459], ["O", 0.9202, 0.301, 0.8591], ["In", 0.3965, 0.6555, 0.7974], ["O", 0.9015, 0.3097, 0.7698], ["Ti", 0.3603, 0.5154, 0.939], ["O", 0.0195, 0.509, 0.9578], ["O", 0.1174, 0.1326, 0.8157], ["O", 0.3949, 0.267, 0.7576], ["O", 0.401, 0.2983, 0.8283], ["O", 0.1517, 0.0494, 0.7187], ["In", 0.1864, 0.6989, 0.9294], ["Ti", 0.0295, 0.4632, 0.839], ["Ti", 0.7484, 0.4875, 0.8537], ["O", 0.8385, 0.0706, 0.7592], ["O", 0.7208, 0.8119, 0.8517], ["Ti", 0.332, 0.5181, 0.6859], ["O", 0.2737, 0.0661, 0.7887], ["Ti", 0.088, 0.9487, 0.8061], ["O", 0.1868, 0.5921, 0.858], ["O", 0.7923, 0.5706, 0.8911], ["O", 0.1794, 0.3794, 0.6619], ["Ti", 0.5044, 0.8568, 0.6928], ["O", 0.0573, 0.0303, 0.8777], ["O", 0.5837, 0.2476, 0.9041], ["O", 0.4703, 0.148, 0.7161], ["O", 0.1842, 0.3624, 0.959], ["O", 0.6633, 0.305, 0.8509], ["O", 0.3597, 0.1642, 0.6607], ["O", 0.6871, 0.553, 0.8202], ["O", 0.2541, 0.6404, 0.7659], ["Ti", 0.0092, 0.3528, 0.6875], ["O", 0.6481, 0.4983, 0.7092], ["Ti", 0.1578, 0.9476, 0.8767], ["O", 0.6625, 0.3219, 0.6628], ["In", 0.9748, 0.8171, 0.9368], ["O", 0.8699, 0.0948, 0.8212], ["O", 0.6565, 0.9996, 0.7123], ["Ti", 0.1807, 0.2169, 0.7271], ["O", 0.8298, 0.843, 0.9134], ["O", 0.8835, 0.2045, 0.9601], ["O", 0.4935, 0.5153, 0.9603], ["O", 0.9914, 0.4954, 0.6632], ["O", 0.6001, 0.9921, 0.8471], ["In", 0.6647, 0.6747, 0.6872], ["In", 0.6703, 0.6894, 0.8903], ["O", 0.8292, 0.6335, 0.9578], ["Ti", 0.5021, 0.1628, 0.6778], ["O", 0.1791, 0.5114, 0.9126], ["In", 0.02, 0.1765, 0.8603], ["O", 0.3229, 0.1861, 0.9622], ["O", 0.6376, 0.312, 0.9615], ["O", 0.1533, 0.8148, 0.6626], ["O", 0.1405, 0.2407, 0.7661], ["O", 0.0142, 0.2068, 0.9105], ["O", 0.2106, 0.3604, 0.8582], ["O", 0.9128, 0.5386, 0.8288], ["O", 0.6088, 0.8229, 0.7931], ["O", 0.659, 0.8491, 0.6633], ["In", 0.1862, 0.1935, 0.9306], ["O", 0.2911, 0.1103, 0.9053], ["Ti", 0.1747, 0.6898, 0.6899], ["Ti", 0.7011, 0.9257, 0.828], ["O", 0.1639, 0.5169, 0.7043], ["O", 0.0767, 0.8604, 0.8388], ["O", 0.8811, 0.1959, 0.6614]]}, "structure_after_r2scan": {"lattice_angstrom": [[9.567, 5.524, 0.0], [-9.567, 5.524, 0.0], [0.0, 0.0, 45.089]], "sites_fractional": [["Ga", 0.9992, 0.4987, 0.6216], ["Ga", 0.1662, 0.8312, 0.6224], ["Ga", 0.9981, 0.9973, 0.6226], ["Ga", 0.1669, 0.3349, 0.622], ["Ga", 0.3315, 0.6651, 0.6218], ["Ga", 0.3333, 0.1652, 0.6215], ["Ga", 0.4958, 0.4999, 0.6215], ["Ga", 0.6646, 0.8335, 0.622], ["Ga", 0.4988, 0.9957, 0.6211], ["Ga", 0.6664, 0.3325, 0.6217], ["Ga", 0.8344, 0.6669, 0.6227], ["Ga", 0.8364, 0.1689, 0.6213], ["N", 0.1652, 0.6648, 0.6078], ["N", 0.3324, 0.9974, 0.6077], ["N", 0.1659, 0.1663, 0.609], ["N", 0.3313, 0.5, 0.6069], ["N", 0.4981, 0.8306, 0.6075], ["N", 0.5002, 0.3347, 0.608], ["N", 0.6669, 0.6668, 0.6086], ["N", 0.8323, 0.9993, 0.608], ["N", 0.6666, 0.1652, 0.608], ["N", 0.8324, 0.4993, 0.6083], ["N", 0.0003, 0.8322, 0.608], ["N", 0.0014, 0.3347, 0.6071], ["Ga", 0.1666, 0.6665, 0.5647], ["Ga", 0.3329, 0.9992, 0.5646], ["Ga", 0.1664, 0.1667, 0.5651], ["Ga", 0.3329, 0.5001, 0.5643], ["Ga", 0.4997, 0.8328, 0.5644], ["Ga", 0.5002, 0.3338, 0.5647], ["Ga", 0.667, 0.6668, 0.565], ["Ga", 0.8333, 0.9999, 0.5648], ["Ga", 0.6669, 0.1665, 0.5647], ["Ga", 0.8334, 0.5002, 0.5648], ["Ga", 0.0001, 0.8332, 0.5649], ["Ga", 0.0006, 0.3338, 0.5643], ["N", 0.0, 0.5, 0.5505], ["N", 0.1667, 0.8333, 0.5505], ["N", 0.0, 0.0, 0.5505], ["N", 0.1667, 0.3333, 0.5505], ["N", 0.3333, 0.6667, 0.5505], ["N", 0.3333, 0.1667, 0.5505], ["N", 0.5, 0.5, 0.5505], ["N", 0.6667, 0.8333, 0.5505], ["N", 0.5, 0.0, 0.5505], ["N", 0.6667, 0.3333, 0.5505], ["N", 0.8333, 0.6667, 0.5505], ["N", 0.8333, 0.1667, 0.5505], ["Ga", 0.0, 0.5, 0.5071], ["Ga", 0.1667, 0.8333, 0.5071], ["Ga", 0.0, 0.0, 0.5071], ["Ga", 0.1667, 0.3333, 0.5071], ["Ga", 0.3333, 0.6667, 0.5071], ["Ga", 0.3333, 0.1667, 0.5071], ["Ga", 0.5, 0.5, 0.5071], ["Ga", 0.6667, 0.8333, 0.5071], ["Ga", 0.5, 0.0, 0.5071], ["Ga", 0.6667, 0.3333, 0.5071], ["Ga", 0.8333, 0.6667, 0.5071], ["Ga", 0.8333, 0.1667, 0.5071], ["N", 0.1667, 0.6667, 0.4929], ["N", 0.3333, 1.0, 0.4929], ["N", 0.1667, 0.1667, 0.4929], ["N", 0.3333, 0.5, 0.4929], ["N", 0.5, 0.8333, 0.4929], ["N", 0.5, 0.3333, 0.4929], ["N", 0.6667, 0.6667, 0.4929], ["N", 0.8333, 1.0, 0.4929], ["N", 0.6667, 0.1667, 0.4929], ["N", 0.8333, 0.5, 0.4929], ["N", 0.0, 0.8333, 0.4929], ["N", 1.0, 0.3333, 0.4929], ["Ga", 0.1667, 0.6667, 0.4495], ["Ga", 0.3333, 1.0, 0.4495], ["Ga", 0.1667, 0.1667, 0.4495], ["Ga", 0.3333, 0.5, 0.4495], ["Ga", 0.5, 0.8333, 0.4495], ["Ga", 0.5, 0.3333, 0.4495], ["Ga", 0.6667, 0.6667, 0.4495], ["Ga", 0.8333, 1.0, 0.4495], ["Ga", 0.6667, 0.1667, 0.4495], ["Ga", 0.8333, 0.5, 0.4495], ["Ga", 0.0, 0.8333, 0.4495], ["Ga", 1.0, 0.3333, 0.4495], ["N", 0.0, 0.5, 0.4353], ["N", 0.1667, 0.8333, 0.4353], ["N", 0.0, 0.0, 0.4353], ["N", 0.1667, 0.3333, 0.4353], ["N", 0.3333, 0.6667, 0.4353], ["N", 0.3333, 0.1667, 0.4353], ["N", 0.5, 0.5, 0.4353], ["N", 0.6667, 0.8333, 0.4353], ["N", 0.5, 0.0, 0.4353], ["N", 0.6667, 0.3333, 0.4353], ["N", 0.8333, 0.6667, 0.4353], ["N", 0.8333, 0.1667, 0.4353], ["Ga", 0.0, 0.5, 0.3919], ["Ga", 0.1667, 0.8333, 0.3919], ["Ga", 0.0, 0.0, 0.3919], ["Ga", 0.1667, 0.3333, 0.3919], ["Ga", 0.3333, 0.6667, 0.3919], ["Ga", 0.3333, 0.1667, 0.3919], ["Ga", 0.5, 0.5, 0.3919], ["Ga", 0.6667, 0.8333, 0.3919], ["Ga", 0.5, 0.0, 0.3919], ["Ga", 0.6667, 0.3333, 0.3919], ["Ga", 0.8333, 0.6667, 0.3919], ["Ga", 0.8333, 0.1667, 0.3919], ["N", 0.1667, 0.6667, 0.3777], ["N", 0.3333, 1.0, 0.3777], ["N", 0.1667, 0.1667, 0.3777], ["N", 0.3333, 0.5, 0.3777], ["N", 0.5, 0.8333, 0.3777], ["N", 0.5, 0.3333, 0.3777], ["N", 0.6667, 0.6667, 0.3777], ["N", 0.8333, 1.0, 0.3777], ["N", 0.6667, 0.1667, 0.3777], ["N", 0.8333, 0.5, 0.3777], ["N", 0.0, 0.8333, 0.3777], ["N", 1.0, 0.3333, 0.3777], ["H", 0.3333, 1.0, 0.355], ["H", 0.1667, 0.1667, 0.355], ["H", 0.3333, 0.5, 0.355], ["H", 0.5, 0.8333, 0.355], ["H", 0.6667, 0.6667, 0.355], ["H", 0.6667, 0.1667, 0.355], ["H", 0.8333, 0.5, 0.355], ["H", 0.0, 0.8333, 0.355], ["H", 1.0, 0.3333, 0.355], ["Ga", 0.0023, 0.5019, 0.9989], ["Ga", 0.1683, 0.8341, 0.9994], ["Ga", 0.0029, 0.0026, 0.9999], ["Ga", 0.1686, 0.3371, 0.0008], ["Ga", 0.3357, 0.6685, 1.0], ["Ga", 0.3322, 0.1697, 0.0024], ["Ga", 0.5021, 0.5013, 0.0016], ["Ga", 0.6681, 0.836, 0.0002], ["Ga", 0.4998, 0.9972, 0.0002], ["Ga", 0.6638, 0.3299, 0.0009], ["Ga", 0.8314, 0.6603, 0.9997], ["Ga", 0.8386, 0.1709, 0.0001], ["N", 0.1682, 0.6675, 0.0137], ["N", 0.3335, 0.0008, 0.0144], ["N", 0.1647, 0.1689, 0.0149], ["N", 0.3349, 0.5027, 0.0149], ["N", 0.5002, 0.8325, 0.0147], ["N", 0.5011, 0.3351, 0.0155], ["N", 0.6701, 0.6693, 0.014], ["N", 0.837, 0.0028, 0.0141], ["N", 0.6681, 0.1641, 0.014], ["N", 0.8339, 0.4963, 0.0141], ["N", 0.999, 0.8325, 0.0132], ["N", 0.0032, 0.3382, 0.0146], ["Ga", 0.1668, 0.6665, 0.0571], ["Ga", 0.3333, 0.9996, 0.0575], ["Ga", 0.1659, 0.167, 0.0579], ["Ga", 0.3333, 0.5006, 0.0577], ["Ga", 0.4998, 0.8331, 0.0576], ["Ga", 0.5004, 0.3339, 0.0582], ["Ga", 0.6676, 0.6674, 0.0574], ["Ga", 0.834, 0.0006, 0.0573], ["Ga", 0.6669, 0.166, 0.0573], ["Ga", 0.8338, 0.4995, 0.0573], ["Ga", 0.9998, 0.8332, 0.0569], ["Ga", 0.0005, 0.3344, 0.0575], ["N", 0.0, 0.5, 0.0718], ["N", 0.1667, 0.8333, 0.0718], ["N", 0.0, 0.0, 0.0718], ["N", 0.1667, 0.3333, 0.0718], ["N", 0.3333, 0.6667, 0.0718], ["N", 0.3333, 0.1667, 0.0718], ["N", 0.5, 0.5, 0.0718], ["N", 0.6667, 0.8333, 0.0718], ["N", 0.5, 0.0, 0.0718], ["N", 0.6667, 0.3333, 0.0718], ["N", 0.8333, 0.6667, 0.0718], ["N", 0.8333, 0.1667, 0.0718], ["Ga", 0.0, 0.5, 0.1152], ["Ga", 0.1667, 0.8333, 0.1152], ["Ga", 0.0, 0.0, 0.1152], ["Ga", 0.1667, 0.3333, 0.1152], ["Ga", 0.3333, 0.6667, 0.1152], ["Ga", 0.3333, 0.1667, 0.1152], ["Ga", 0.5, 0.5, 0.1152], ["Ga", 0.6667, 0.8333, 0.1152], ["Ga", 0.5, 0.0, 0.1152], ["Ga", 0.6667, 0.3333, 0.1152], ["Ga", 0.8333, 0.6667, 0.1152], ["Ga", 0.8333, 0.1667, 0.1152], ["N", 0.1667, 0.6667, 0.1294], ["N", 0.3333, 1.0, 0.1294], ["N", 0.1667, 0.1667, 0.1294], ["N", 0.3333, 0.5, 0.1294], ["N", 0.5, 0.8333, 0.1294], ["N", 0.5, 0.3333, 0.1294], ["N", 0.6667, 0.6667, 0.1294], ["N", 0.8333, 1.0, 0.1294], ["N", 0.6667, 0.1667, 0.1294], ["N", 0.8333, 0.5, 0.1294], ["N", 0.0, 0.8333, 0.1294], ["N", 1.0, 0.3333, 0.1294], ["Ga", 0.1667, 0.6667, 0.1728], ["Ga", 0.3333, 1.0, 0.1728], ["Ga", 0.1667, 0.1667, 0.1728], ["Ga", 0.3333, 0.5, 0.1728], ["Ga", 0.5, 0.8333, 0.1728], ["Ga", 0.5, 0.3333, 0.1728], ["Ga", 0.6667, 0.6667, 0.1728], ["Ga", 0.8333, 1.0, 0.1728], ["Ga", 0.6667, 0.1667, 0.1728], ["Ga", 0.8333, 0.5, 0.1728], ["Ga", 0.0, 0.8333, 0.1728], ["Ga", 1.0, 0.3333, 0.1728], ["N", 0.0, 0.5, 0.187], ["N", 0.1667, 0.8333, 0.187], ["N", 0.0, 0.0, 0.187], ["N", 0.1667, 0.3333, 0.187], ["N", 0.3333, 0.6667, 0.187], ["N", 0.3333, 0.1667, 0.187], ["N", 0.5, 0.5, 0.187], ["N", 0.6667, 0.8333, 0.187], ["N", 0.5, 0.0, 0.187], ["N", 0.6667, 0.3333, 0.187], ["N", 0.8333, 0.6667, 0.187], ["N", 0.8333, 0.1667, 0.187], ["Ga", 0.0, 0.5, 0.2304], ["Ga", 0.1667, 0.8333, 0.2304], ["Ga", 0.0, 0.0, 0.2304], ["Ga", 0.1667, 0.3333, 0.2304], ["Ga", 0.3333, 0.6667, 0.2304], ["Ga", 0.3333, 0.1667, 0.2304], ["Ga", 0.5, 0.5, 0.2304], ["Ga", 0.6667, 0.8333, 0.2304], ["Ga", 0.5, 0.0, 0.2304], ["Ga", 0.6667, 0.3333, 0.2304], ["Ga", 0.8333, 0.6667, 0.2304], ["Ga", 0.8333, 0.1667, 0.2304], ["N", 0.1667, 0.6667, 0.2446], ["N", 0.3333, 1.0, 0.2446], ["N", 0.1667, 0.1667, 0.2446], ["N", 0.3333, 0.5, 0.2446], ["N", 0.5, 0.8333, 0.2446], ["N", 0.5, 0.3333, 0.2446], ["N", 0.6667, 0.6667, 0.2446], ["N", 0.8333, 1.0, 0.2446], ["N", 0.6667, 0.1667, 0.2446], ["N", 0.8333, 0.5, 0.2446], ["N", 0.0, 0.8333, 0.2446], ["N", 1.0, 0.3333, 0.2446], ["H", 0.3333, 1.0, 0.2672], ["H", 0.1667, 0.1667, 0.2672], ["H", 0.3333, 0.5, 0.2672], ["H", 0.5, 0.8333, 0.2672], ["H", 0.6667, 0.6667, 0.2672], ["H", 0.6667, 0.1667, 0.2672], ["H", 0.8333, 0.5, 0.2672], ["H", 0.0, 0.8333, 0.2672], ["H", 1.0, 0.3333, 0.2672], ["In", 0.4384, 0.2217, 0.8713], ["O", 0.4278, 0.59, 0.8429], ["Ti", 0.7839, 0.1807, 0.7441], ["Ti", 0.2475, 0.7736, 0.78], ["O", 0.7142, 0.625, 0.762], ["O", 0.8239, 0.8371, 0.7134], ["In", 0.8358, 0.0091, 0.6875], ["In", 0.7181, 0.1724, 0.8807], ["In", 0.8625, 0.6401, 0.7933], ["O", 0.9054, 0.856, 0.7929], ["O", 0.1519, 0.8181, 0.9588], ["O", 0.5514, 0.4565, 0.8681], ["O", 0.5031, 0.9954, 0.6627], ["O", 0.6365, 0.1722, 0.7636], ["O", 0.829, 0.6588, 0.6641], ["O", 0.0146, 0.008, 0.9576], ["Ti", 0.2891, 0.4954, 0.8779], ["O", 0.868, 0.3433, 0.9111], ["O", 0.4865, 0.6758, 0.7081], ["O", 0.6721, 0.8664, 0.9605], ["O", 0.3278, 0.6717, 0.663], ["O", 0.332, 0.3823, 0.7159], ["O", 0.8512, 0.3194, 0.7113], ["O", 0.0842, 0.7809, 0.9014], ["O", 0.4738, 0.5189, 0.6615], ["O", 0.0806, 0.3566, 0.8105], ["Ti", 0.9843, 0.1946, 0.7884], ["O", 0.3876, 0.919, 0.7602], ["In", 0.7882, 0.4554, 0.9334], ["O", 0.0148, 0.6654, 0.7092], ["O", 0.98, 0.9763, 0.6628], ["Ti", 0.4516, 0.102, 0.7563], ["O", 0.3256, 0.777, 0.8166], ["Ti", 0.5002, 0.4795, 0.8296], ["O", 0.3286, 0.0123, 0.8557], ["Ti", 0.0043, 0.3421, 0.9333], ["In", 0.5176, 0.8483, 0.9311], ["O", 0.3313, 0.8108, 0.7079], ["In", 0.8194, 0.4849, 0.6916], ["O", 0.6875, 0.0065, 0.9064], ["Ti", 0.2908, 0.2188, 0.794], ["O", 0.3306, 0.3828, 0.9099], ["O", 0.3591, 0.8231, 0.9017], ["In", 0.7628, 0.8363, 0.7592], ["O", 0.4783, 0.9809, 0.9596], ["In", 0.3939, 0.8668, 0.8575], ["O", 0.4742, 0.6455, 0.9067], ["O", 0.3411, 0.6692, 0.9579], ["O", 0.012, 0.1983, 0.7102], ["In", 0.0191, 0.8516, 0.6924], ["O", 0.0739, 0.761, 0.7816], ["O", 0.4218, 0.465, 0.7889], ["In", 0.8416, 0.0109, 0.9334], ["In", 0.457, 0.1343, 0.9393], ["In", 0.5243, 0.4608, 0.7461], ["O", 0.9178, 0.2807, 0.8585], ["In", 0.3978, 0.6418, 0.798], ["O", 0.9149, 0.2967, 0.7688], ["Ti", 0.3599, 0.5097, 0.9393], ["O", 0.0064, 0.4991, 0.9569], ["O", 0.1195, 0.1144, 0.8154], ["O", 0.4196, 0.2575, 0.7609], ["O", 0.4042, 0.2819, 0.8274], ["O", 0.1459, 0.0373, 0.7179], ["In", 0.1843, 0.6889, 0.929], ["Ti", 0.0212, 0.4399, 0.8375], ["Ti", 0.7471, 0.4754, 0.8545], ["O", 0.8391, 0.0535, 0.7598], ["O", 0.7164, 0.7987, 0.8528], ["Ti", 0.3299, 0.5075, 0.687], ["O", 0.2732, 0.0447, 0.7877], ["Ti", 0.0872, 0.93, 0.8058], ["O", 0.1738, 0.5571, 0.8579], ["O", 0.788, 0.5536, 0.8924], ["O", 0.1767, 0.3671, 0.6626], ["Ti", 0.5004, 0.8472, 0.6929], ["O", 0.0423, 0.0063, 0.8781], ["O", 0.5728, 0.2138, 0.9023], ["O", 0.471, 0.1298, 0.7164], ["O", 0.1824, 0.356, 0.9595], ["O", 0.6653, 0.2949, 0.8507], ["O", 0.3581, 0.1577, 0.6615], ["O", 0.6881, 0.5466, 0.8215], ["O", 0.2506, 0.6245, 0.7675], ["Ti", 0.0056, 0.3443, 0.6867], ["O", 0.6448, 0.4872, 0.7087], ["Ti", 0.1523, 0.9341, 0.8767], ["O", 0.6617, 0.3138, 0.663], ["In", 0.9783, 0.8138, 0.9371], ["O", 0.8734, 0.0771, 0.821], ["O", 0.6548, 0.9873, 0.7122], ["Ti", 0.1701, 0.2032, 0.7252], ["O", 0.8236, 0.8274, 0.9149], ["O", 0.8843, 0.196, 0.9601], ["O", 0.4911, 0.5106, 0.9613], ["O", 0.9912, 0.4877, 0.6631], ["O", 0.6055, 0.984, 0.8468], ["In", 0.6607, 0.6637, 0.6869], ["In", 0.668, 0.6734, 0.8912], ["O", 0.8324, 0.6333, 0.959], ["Ti", 0.5011, 0.1545, 0.6779], ["O", 0.1795, 0.5006, 0.9131], ["In", 0.0232, 0.1617, 0.8591], ["O", 0.3243, 0.1777, 0.9623], ["O", 0.6399, 0.3103, 0.9607], ["O", 0.1528, 0.8073, 0.6629], ["O", 0.1468, 0.2203, 0.7653], ["O", 0.0161, 0.1972, 0.9107], ["O", 0.2199, 0.3369, 0.8595], ["O", 0.9091, 0.5224, 0.8285], ["O", 0.6098, 0.8066, 0.7933], ["O", 0.6543, 0.8381, 0.6633], ["In", 0.1876, 0.1856, 0.9311], ["O", 0.2825, 0.0961, 0.905], ["Ti", 0.1734, 0.6801, 0.6899], ["Ti", 0.7025, 0.9112, 0.8279], ["O", 0.1633, 0.5074, 0.7046], ["O", 0.0724, 0.8428, 0.8389], ["O", 0.8779, 0.1877, 0.6613]]}, "definitions": "The barrier for holes is the channel's valence edge less the insulator's, and that for electrons is the insulator's conduction edge less the channel's. By our own rule, the glass's valence edge passes over one filled level for every 20 anions, which in oxides usually puts it 0.2 to 0.7 eV under the highest, and with nitrogen can put it further. Its conduction edge passes over up to as many empty levels that are spread over fewer than ten atoms.", "run_times": ["r²SCAN and HSE06 on the channel's crystal (4 atoms): 11 s on 16 vCPUs (Intel Xeon).", "melt, quench and vibrations of the glass with PET-MAD, 6 runs (110 atoms): 2,303 to 4,123 s each on 4 vCPUs (AMD EPYC).", "r²SCAN relaxation of the glass in the DFT code, 6 runs (110 atoms): 194 to 642 s each on 16 vCPUs (AMD EPYC).", "levels of the glass in the DFT code, once with HSE06 and twice with dielectric-dependent PBE0, 6 runs (110 atoms): 297 to 494 s each on 16 vCPUs (AMD EPYC).", "melt and quench of the insulator on the channel with PET-MAD, 10 runs (287 atoms): 981 to 1,920 s each on 16 vCPUs (AMD EPYC, Intel Xeon).", "r²SCAN relaxation of the stack in the DFT code, 10 runs (377 atoms): 489 to 1,010 s each on 16 vCPUs (Intel Xeon)."]}